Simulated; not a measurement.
{"formula": "Fe2CrAl", "space_group": "P4/mmm", "property": "Bader charges", "method": {"name": "r²SCAN, with Bader's analysis of the density", "program": "our DFT code", "known_error": "In our tests on over 100 crystals, our DFT code's and VASP's mean charges of an element differed by 0.01 e in the median, and by about 0.3 e at most, in perchlorates, where our DFT code's match a calculation with all the electrons."}, "notes": ["A Bader charge is not an oxidation state: in a salt it's usually smaller, and in an alloy it also counts how the atoms share the space.", "Our own script averages the atoms' charges, and gives any maximum of the density on a bond between two like atoms of a non-metal or metalloid to those atoms.", "Electrons between the atoms, as in an electride, count as an atom's unless the density has a maximum there.", "The remaining notes are on the crystal's structure and ground state.", "r²SCAN puts the magnetic metals Cr, Fe and Co too low in energy beside many of their compounds, so one that has been made can seem unstable, most of all where that element is among its competing phases.", "r²SCAN can give a metal moments that are too large, or that the real one lacks, and can choose the wrong order."], "caution": "The crystal's structure or ground state is in some doubt; see the notes after the results.", "structure": {"cell": {"a": 2.891, "c": 5.744}, "sites": [["Fe", "2g", 0, 0, 0.234], ["Cr", "1c", 0.5, 0.5, 0], ["Al", "1d", 0.5, 0.5, 0.5]], "relaxed_in": "r²SCAN", "starting_structure": "a calculated one from the Materials Project"}, "values": {"mean_charges_e": {"Fe": -0.86, "Cr": 0.39, "Al": 1.33}, "mean_basin_volumes_Å3": {"Fe": 14.7, "Cr": 10.8, "Al": 8.0}}, "ground_state": {"method": "r²SCAN", "program": "our DFT code", "energy_above_hull_meV_per_atom": 221, "magnetic_order": "antiferromagnetic", "kind_of_order_is_decided_in_this_method": false}, "notes_on_the_results": {"notes": ["The remaining notes are on the crystal's structure and ground state.", "Another structure of this formula, one from the Materials Project in space group Fm-3m, lies 43 meV per atom below the crystal.", "The magnetic order is undecided, since the lowest states are too close to rank with confidence."]}, "run_times": {"this_property": ["Our DFT code, r²SCAN single point with Bader charges (8 atoms, 2,304 k-points, spin-polarised): 26 s on 16 vCPUs (AMD EPYC)."]}}